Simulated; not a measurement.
{"formula": "OsBr3Cl", "space_group": "Cc", "property": "band gap", "method": {"name": "HSE06, without phonons or spin–orbit coupling", "program": "dft", "known_error": "In our one test on a magnet of a 4d or 5d metal HSE06's gap was about 2 eV wider than the measured one, and in 44 magnetic insulators of 3d metals it missed by 0.7 eV on average."}, "notes": ["Whether the gap is direct is judged in the zone of the magnetic cell, which is twice as large as the crystal's primitive cell and folds its bands.", "Spin–orbit coupling, which is left out, may change this gap.", "The remaining notes are on the crystal's structure and ground state.", "The magnetic orders were compared without spin–orbit coupling, which is strong on Os, and can change which is lowest.", "r²SCAN+rVV10 can choose the wrong magnetic order, or give one to a crystal that really has none."], "caution": "The crystal's structure or ground state is in some doubt; see the notes after the results.", "structure": {"cell": {"a": 7.191, "b": 14.333, "c": 6.245, "beta": 123.47}, "sites": [["Os", "4a", 0, 0.068, 0], ["Br", "4a", 0.2345, 0.0621, 0.478], ["Br", "4a", 0.2506, 0.1815, 1.0008], ["Br", "4a", 0.2717, 0.4365, 0.0167], ["Cl", "4a", 0.2692, 0.3257, 0.495]], "relaxed_in": "r²SCAN+rVV10", "starting_structure": "a calculated one from the Alexandria database"}, "values": {"band_gap_eV": 0.98, "gap_type": "indirect, but nearly direct", "least_direct_gap_eV": 1.01, "band_gap_with_spin_orbit_eV": null}, "ground_state": {"method": "r²SCAN+rVV10", "program": "dft", "energy_above_hull_meV_per_atom": 45, "band_gap_eV": 0.19, "band_gap_with_spin_orbit_eV": 0.15, "magnetic_order": "antiferromagnetic"}, "notes_on_the_results": {"notes": ["HSE06 with spin–orbit coupling isn't set up here for magnets. The change that the coupling makes in r²SCAN+rVV10 would leave a gap of 0.94 eV, but what it does to this partly filled shell there needn't hold in HSE06.", "The remaining notes are on the crystal's structure and ground state.", "In its magnetic order, a distortion shifts atoms by up to 0.01 Å, which is averaged out in the structure that is given.", "By the formula's charges, its Os has four 5d electrons, and in an octahedron spin–orbit coupling usually leaves such an ion with no moment (J = 0). So the real crystal may well have no moments on Os, and no order of them. In our tests K₂OsBr₆ and Ba₂YIrO₆ kept their moments even with the coupling, though both are really non-magnetic (Warzanowski et al., doi:10.1103/PhysRevB.108.125120, 2023; and Hammerath et al., arXiv:1707.06027, 2017)."]}, "run_times": {"this_property": ["HSE06 single point with band energies, 2 runs (20 atoms, 18 k-points, bands at 7 k-points, spin-polarised): 1.9 to 2.0 min each on 32 vCPUs (Intel Xeon).", "PBEsol+U single point, 2 runs (20 atoms, 6 k-points, spin-polarised): 19 to 23 s each on 4 vCPUs (Intel Xeon).", "PBEsol+U search for the lowest filling of the orbitals (20 atoms, 6 k-points, spin-polarised, light settings): 1.8 min on 4 vCPUs (Intel Xeon).", "Together these used 2.2 vCPU-hours."]}}